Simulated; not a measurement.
{"formula": "Na2ZnGeSe4", "space_group": "I-4", "property": "band gap", "method": {"name": "HSE06, without phonons or spin–orbit coupling, but for the values that name the coupling", "program": "dft", "known_error": "In our tests on 150 semiconductors to which it gave 1 to 4 eV, HSE06 missed the measured gap by 0.3 eV on average, and was up to about 1 eV too narrow in ionic ones."}, "values": {"band_gap_eV": 2.64, "gap_type": "direct", "valence_top_at": "Γ", "conduction_bottom_at": "Γ", "least_direct_gap_eV": 2.64, "band_gap_with_spin_orbit_eV": 2.6}, "structure": {"cell": {"a": 6.712, "c": 9.108}, "sites": [["Na", "2a", 0, 0, 0], ["Na", "2c", 0, 0.5, 0.25], ["Zn", "2b", 0, 0, 0.5], ["Ge", "2d", 0, 0.5, 0.75], ["Se", "8g", 0.1896, 0.2647, 0.6177]], "relaxed_in": "r²SCAN+rVV10", "starting_structure": "a calculated one, made by putting other elements into a structure from the Materials Project or the Crystallography Open Database and relaxing it with the learned potential PET-OMat"}, "ground_state": {"method": "r²SCAN+rVV10", "program": "dft", "energy_above_hull_meV_per_atom": 20, "band_gap_eV": 2.15, "magnetic_order": "none"}, "notes_on_the_results": {"notes": ["The gap with spin–orbit coupling is HSE06's, less the 0.04 eV that the coupling takes from the gap in r²SCAN on this structure."]}, "run_times": {"this_property": ["HSE06 single point with band energies (8 atoms, 4×4×4 k-mesh, bands at 1 k-point): 13 s on 16 vCPUs (AMD EPYC).", "r²SCAN single point, 2 runs (8 atoms): 15 s (4×4×4 k-mesh) and 27 s (192 k-points) on 4 vCPUs (Intel Xeon).", "r²SCAN single point with band energies, 2 runs (8 atoms, 4×4×4 k-mesh): 10 s (bands at 3 k-points) and 21 s (bands at 54 k-points) on 4 vCPUs (Intel Xeon).", "r²SCAN+SOC single point with band energies (8 atoms, 4×4×4 k-mesh, with a search for the band edges over many further k-points): 31 s on 16 vCPUs (Intel Xeon).", "Together these used 17 vCPU-minutes.", "Of these, the runs added for a study of the band edges with spin–orbit coupling (methods run: r²SCAN, r²SCAN+SOC) used 13 vCPU-minutes.", "A calculation may also rest on runs that weren't added for it."]}}